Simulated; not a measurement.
{"formula": "BaMg6In2", "space_group": "P4/mmm", "property": "relaxed structure and formation energy", "method": {"name": "r²SCAN", "program": "dft", "known_error": "On alloys and other crystals with few anions or none in our tests, it missed measured formation enthalpies by 0.05 eV per atom and volumes by 1.5% on average. Its competing phases and elements may have used any of our builds. Put on one zero, their energies agreed within 0.13 meV per atom in nine of ten, but about one magnetic run in fifty ended in another state."}, "notes": ["A learned potential took the relaxation's first steps, and DFT finished it. No distortion of lower symmetry was looked for, except any that an order of spins or orbitals brings, so the crystal may be unstable against one.", "The hull is built from a list of measured and predicted phases of these elements, in the same method. Most of those were relaxed by a learned potential and then loosely by DFT, which in a few left the potential's cell as it was.", "The states at the Fermi level are averaged over about 0.1 eV.", "A label such as Mg1 counts that element's sites, in the structure's order.", "The formation energy is relative to bcc Ba, hcp Mg and tetragonal In.", "Our list of phases has no other structure of this formula, so none was compared."], "values": {"formation_energy_eV_per_atom": -0.223, "energy_above_hull_meV_per_atom": 11, "cohesive_energy_eV_per_atom": 2.12, "band_gap_eV": 0.0, "states_at_fermi_level_per_eV_per_atom": 0.36, "unenhanced_sommerfeld_coefficient_mJ_per_K2_per_mol_of_atoms": 0.86, "density_g_per_cm3": 3.55, "volume_Å3_per_atom": 26.68, "magnetic_order": "none", "dimensions_of_bonding": 3, "is_polar": false, "nearest_neighbours_Å": {"Mg–In": 2.92, "Mg–Mg": 3.14, "Ba–In": 3.74}, "neighbours": {"Ba": "8 In at 3.74 Å and 8 Mg at 3.92 Å", "Mg1": "12 Mg (8 at 3.14 and 4 at 3.44 Å) [cuboctahedron]", "Mg2": "12 Mg (8 at 3.14 and 4 at 3.44 Å) and 2 In at 3.59 Å", "Mg3": "2 In at 2.92 Å, 8 Mg (4 at 3.14 and 4 at 3.44 Å) and 2 Ba at 3.92 Å", "In": "5 Mg (4 at 2.92 and 1 at 3.59 Å), 1 In at 2.93 Å and 4 Ba at 3.74 Å"}, "lowest_mixture_of_other_formulas": [{"formula": "BaMg2In2", "space_group": "I4/mmm", "share_of_atoms": 0.556, "formation_energy_eV_per_atom": -0.421, "structure_is_from": "the Materials Project"}, {"formula": "Mg", "share_of_atoms": 0.444}], "energy_above_that_mixture_meV_per_atom": 11}, "structure": {"cell": {"a": 4.872, "c": 10.117}, "sites": [["Ba", "1a", 0, 0, 0], ["Mg", "1b", 0, 0, 0.5], ["Mg", "1d", 0.5, 0.5, 0.5], ["Mg", "4i", 0, 0.5, 0.3037], ["In", "2h", 0.5, 0.5, 0.1449]], "relaxed_in": "r²SCAN", "before_relaxation": {"source": "a calculated one from the Alexandria database", "space_group": "P4/mmm", "cell": {"a": 4.837, "c": 10.417}, "sites": [["Ba", "1a", 0, 0, 0], ["Mg", "1b", 0, 0, 0.5], ["Mg", "1d", 0.5, 0.5, 0.5], ["Mg", "4i", 0, 0.5, 0.3041], ["In", "2h", 0.5, 0.5, 0.1415]]}}, "notes_on_the_results": {"notes": ["The relaxed crystal is itself among the listed phases, one from Alexandria.", "No moments survive from a start with parallel spins."]}, "run_times": {"relaxation_and_ground_state": ["The learned potential PET-MAD, first guess at the structure, which DFT may not use (9 atoms): 13 s on 4 vCPUs (AMD EPYC).", "r²SCAN single point, 4 runs (9 atoms): from 6 s (128 k-points, light settings) to 14 s (75 k-points, spin-polarised) on 4 vCPUs (AMD EPYC), summing to 44 s.", "r²SCAN relaxation, 2 runs (9 atoms): 10 s (192 k-points, 6 steps) and 12 s (384 k-points, 5 steps) on 16 vCPUs (AMD EPYC).", "r²SCAN single point with band energies (9 atoms, 192 k-points, bands at 121 k-points): 10 s on 16 vCPUs (AMD EPYC).", "Together these used 12 vCPU-minutes."]}}